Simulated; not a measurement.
{"formula": "KMgF3", "space_group": "Pm-3m", "property": "the phonon spectrum, its stability, and the vibrational entropy and zero-point energy", "method": {"name": "harmonic phonons, starting from the crystal as relaxed in r²SCAN", "program": "dft", "settings": {"functional": "PBEsol"}, "run_in": "PBEsol", "as_run": ["The crystal was first relaxed again in that method, from 12.62 to 12.72 Å³ per atom.", "The LO–TO splitting is from Born charges and ε∞ found by perturbation theory with PBEsol."], "by_quantity": ["standard entropy: PBEsol, harmonic, at 298 K, on the crystal relaxed again in that", "heat capacity: PBEsol, harmonic, at constant volume, at 298 K, on the crystal relaxed again in that", "highest phonon at Γ without LO–TO splitting: PBEsol, harmonic, on the crystal relaxed again in that"], "in_general": "Force constants come from frozen waves, after relaxing the crystal again if the functional is another, and the LO–TO splitting from Born charges. Anharmonicity is left out, so a structure that heat keeps stable can have imaginary modes. Soft modes depend strongly on the cell, and therefore on the functional. Nine in ten simple crystals' entropies lie within 6% of measured ones (76 tests; CRC Handbook; Robie and Hemingway, 1995). The DFT code gives the forces and Born charges. Our own scripts find the force constants and frequencies at the calculated wavevectors. phonopy interpolates between them, and the scripts sum over its modes."}, "notes": ["Harmonic phonons with PBEsol, by frozen waves at 14 distinct wavevectors, interpolated by phonopy from a superlattice that is at least 22 Å across. The crystal was first relaxed again in that method, from 12.62 to 12.72 Å³ per atom. The LO–TO splitting is from Born charges and ε∞ found by perturbation theory with PBEsol.", "Dispersion: every mode's frequency in cm⁻¹ along three lines from Γ, in the reciprocal axes of the conventional cell, up to the wave that doubles the primitive cell. A point with * is interpolated. At ζ = 0 the modes have the field of a long wave along that line."], "structure": {"cell": {"a": 3.981}, "sites": [["K", "1a", 0, 0, 0], ["Mg", "1b", 0.5, 0.5, 0.5], ["F", "3c", 0, 0.5, 0.5]], "relaxed_in": "r²SCAN", "starting_structure": "a measured one from the Crystallography Open Database"}, "values": {"has_no_imaginary_phonon_by_PBEsol": true, "lowest_optical_phonon_at_Γ_(negative_if_imaginary)_by_PBEsol_in_cm⁻¹": 142, "highest_phonon_at_Γ_without_the_LO_shift_by_PBEsol_in_cm⁻¹": 461, "lowest_phonon_among_the_waves_that_double_the_cell_(negative_if_imaginary)_by_PBEsol_in_cm⁻¹": 83, "most_imaginary_phonon_(negative_or_0_if_there_is_none)_by_PBEsol_in_cm⁻¹": 0, "top_of_the_phonon_spectrum_by_PBEsol_in_cm⁻¹": 552, "mean_phonon_frequency_by_PBEsol_in_cm⁻¹": 253, "ratio_of_the_lowest_phonon_gap's_upper_edge_to_its_lower_(1_if_there_is_no_gap)_by_PBEsol": 1, "zero-point_energy_by_PBEsol_in_meV_per_atom": 47.1, "vibrational_entropy_at_298_K_by_PBEsol_in_J/(K·mol_of_atoms)": 25.1, "harmonic_heat_capacity_at_298_K_by_PBEsol_in_J/(K·mol_of_atoms)": 21.6}, "notes_on_the_results": {"notes": ["Structure in PBEsol: {\"group\": \"Pm-3m\", \"cell\": {\"a\": 3.991}, \"sites\": [[\"K\", \"1a\", 0, 0, 0], [\"Mg\", \"1b\", 0.5, 0.5, 0.5], [\"F\", \"3c\", 0, 0.5, 0.5]]} Neighbours: K has 12 F at 2.82 Å [KF₁₂ cuboctahedron]. Mg has 6 F at 2.00 Å [MgF₆ octahedron]. F has 2 Mg at 2.00 Å (180° apart) and 4 K at 2.82 Å. The shortest K–Mg distance is 3.46 Å, K–K 3.99 Å and Mg–Mg 3.99 Å.", "Stability: no mode is imaginary at the wavevectors that were calculated, and the interpolation finds none between them, though it can miss a weak instability to a uniform strain.", "At Γ the optical modes are at 142 (×3), 181 (×3), 281 (×3) and 461 (×3) cm⁻¹. That is without the field of a longitudinal wave, with which the highest is 552 cm⁻¹. No mode elsewhere is higher.", "On the zone's boundary, where a wave doubles the cell, the lowest mode at each point is 83 cm⁻¹ at R, 86 cm⁻¹ at M and 117 cm⁻¹ at X. The softest has 100% of its kinetic energy on F. F moves furthest.", "The spectrum has no gap wider than 6 cm⁻¹.", "The mean frequency is 253 cm⁻¹. By element it is 133 for K, 346 for Mg and 263 for F. At 298 K the root-mean-square displacement along one axis is 0.113 Å for K, 0.076 Å for Mg and 0.109 Å for F.", "The zero-point energy is 47.1 meV per atom, and the vibrational free energy, with it, is 11 meV per atom at 298 K, −95 at 600 K and −294 at 1000 K. At 298 K the entropy is 25.1 and the heat capacity at constant volume 21.6 J/(K·mol of atoms), which is 87% of 3R. These leave out anharmonicity and thermal expansion.", "Along (ζ, 0, 0), ζ = 0: 0 (×3), 142 (×2), 180, 181 (×3), 281 (×2), 339, 461 (×2), 552; ζ = 1/8*: 39 (×2), 67, 142 (×2), 182, 182 (×2), 189, 279 (×2), 343, 461 (×2), 545; ζ = 1/4: 74 (×2), 120, 139 (×2), 186, 188 (×2), 208, 272 (×2), 361, 460 (×2), 524; ζ = 3/8*: 101 (×2), 133 (×2), 154, 189, 195 (×2), 220, 264 (×2), 397, 460 (×2), 489; ζ = 1/2: 117 (×2), 125 (×2), 167, 191, 199 (×2), 221, 260 (×2), 438, 451, 459 (×2).", "Along (ζ, ζ, 0), ζ = 0: as above; ζ = 1/8*: 55, 56, 91, 141, 148, 176, 181, 184, 193, 277, 293, 344, 451, 461, 545; ζ = 1/4: 97, 100, 138, 145, 146, 172, 186, 191, 230, 263, 324, 359, 425, 459, 524; ζ = 3/8*: 105, 115, 128, 136, 172, 188, 196, 198, 240, 275, 346, 386, 407, 458, 493; ζ = 1/2: 86, 116, 130 (×2), 198 (×2), 201 (×2), 216, 291, 343, 409 (×2), 457, 470.", "Along (ζ, ζ, ζ), ζ = 0: as above; ζ = 1/8: 66 (×2), 109, 147 (×2), 170, 177, 193 (×2), 290 (×2), 343, 451 (×2), 546; ζ = 1/4: 108 (×2), 134, 142, 143 (×2), 224, 226 (×2), 313 (×2), 353, 424 (×2), 529; ζ = 3/8: 104, 107 (×2), 132, 133 (×2), 261 (×2), 267, 333 (×2), 371, 399 (×2), 508; ζ = 1/2: 83 (×3), 137 (×3), 273 (×3), 342 (×2), 389 (×3), 495."]}, "run_times": {"this_calculation": ["PBEsol single point, 41 runs: from 1 s (5 atoms, 128 k-points) to 17 s (40 atoms, 16 k-points) on 4 vCPUs (AMD EPYC), summing to 5.9 min.", "PBEsol relaxation (5 atoms, 128 k-points, 4 steps): 2 s on 4 vCPUs (AMD EPYC).", "PBEsol single point with band energies, 2 runs (5 atoms, 128 k-points): 2 s (bands at 44 k-points) and 2 s (bands at 4 k-points) on 4 vCPUs.", "PBEsol DFPT permittivity and Born charges with their ground state (5 atoms, 128 k-points): 3 s on 4 vCPUs (AMD EPYC).", "phonopy, phonon spectrum and thermal properties from given force constants (5 atoms): 2 s on 4 vCPUs (AMD EPYC).", "phonopy, phonon dispersion from given force constants (5 atoms): 2 s on 4 vCPUs (AMD EPYC).", "Together these used 25 vCPU-minutes."]}}